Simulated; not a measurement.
{"formula": "Zr2Co2Ni", "space_group": "Immm", "property": "magnetic ground state among collinear orders", "method": {"name": "r²SCAN", "program": "dft", "known_error": "On metals of V to Ni other than oxides and halides in our tests, it told rightly whether a magnet has a net moment or is an antiferromagnet in 82 of 96, made strong magnets' net moments 14% too large on average, and gave moments to 13 of 22 that have no magnetic order. Its competing phases and elements may have used any of our builds. Put on one zero, their energies agreed within 0.13 meV per atom in nine of ten, but about one magnetic run in fifty ended in another state."}, "notes": ["The moments are spins alone, and a site's is that within a sphere whose radius is about 0.4 of its atom's shortest bond.", "r²SCAN puts the magnetic metals Cr, Fe and Co too low in energy beside many of their compounds, so one that has been made can seem unstable, most of all where that element is among its competing phases.", "Plain r²SCAN's moments in the antiferromagnetic metals that we tested were about right where the measured ones are large, but 1 to 2 μB too high where those are about 2 μB or less. Plain r²SCAN also gives moments, small or large, to many metals that have no magnetic order."], "caution": "Some of these results are doubtful; see the notes after them.", "structure": {"cell": {"a": 4.04, "b": 5.016, "c": 7.451}, "sites": [["Zr", "4i", 0, 0, 0.29], ["Co", "4g", 0, 0.2762, 0], ["Ni", "2b", 0, 0.5, 0.5]], "relaxed_in": "r²SCAN", "starting_structure": "a calculated one from the Alexandria database"}, "values": {"magnetic_order": "antiferromagnetic", "kind_of_order_is_decided_in_this_method": true, "net_moment_μB_per_formula_unit": 0.0, "site_moments_μB": {"Co": [0.86, -0.86], "Ni": [0.34, -0.34]}, "list_of_orders": [{"order": "the ground state's order (spins opposed in none of the Co–Co pairs at 2.24 Å, none at 2.75 Å, all of the Co–Ni pairs at 3.89 Å and none of the Co–Co pairs at 4.05 Å)", "energy_meV_per_magnetic_atom": -14.9}, {"order": "parallel spins (0.2 μB on Ni)", "energy_meV_per_magnetic_atom": 0}, {"order": "spins opposed in none of the Co–Co pairs at 2.24 Å, none at 2.75 Å and all at 4.05 Å (0.7 μB on Co and no moment on Ni)", "energy_meV_per_magnetic_atom": 5.4}, {"order": "spins opposed in all of the Co–Co pairs at 2.24 Å, none at 2.75 Å, half of the Co–Ni pairs at 3.89 Å and none of the Co–Co pairs at 4.05 Å (0.2 μB on Co and 0.1 μB on Ni)", "energy_meV_per_magnetic_atom": 32}]}, "ground_state": {"method": "r²SCAN", "program": "dft", "energy_above_hull_meV_per_atom": 126}, "notes_on_the_results": {"notes": ["By their coarse meshes of k-points, the list's energies can be several meV off.", "Spins are parallel out to 4.04 Å, and opposed in all of the Co–Co pairs at 4.25 Å and in none at 4.62 Å. The spins form alternating (001) layers, 3.7 Å apart.", "This is the lowest state found from 11 collinear starts. The list's distances and energies, per Co, are from rougher runs with fewer k-points, on the structure relaxed from parallel spins. With the two compared states relaxed and with the full k-points, this state lies 15.3 meV per Co below parallel spins. The list leaves out further states, from +12.0 up."]}}